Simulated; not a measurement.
{"formula": "Ba4CaU3O12", "space_group": "C2/m", "property": "magnetic ground state among collinear orders", "method": {"name": "r²SCAN+U (U = 1 eV on uranium)", "program": "dft", "known_error": "On oxides and halides of Ce and uranium we have tested it on only two measured magnets, which are too few to give its error."}, "notes": ["The moments are spins alone, and a site's is that within a sphere whose radius is about 0.4 of its atom's shortest bond.", "A label such as U4 counts that element's sites, in the structure's order.", "The values with spin–orbit coupling rest on a further run, with no atom moved and the spins started along c. All the others leave it out. A small change in an actinide's spin doesn't show that the coupling matters little.", "The moments on uranium are the spins alone, without the orbital moment, which opposes the spin and is usually as large or larger. The real moments on uranium, and their order, may be quite different, or they may vanish.", "The ground state's band edges weren't searched for again with spin–orbit coupling, so its gap with that may be too wide. The ground state's two gaps alone don't show whether spin–orbit coupling has inverted the bands.", "In our tests on UO₂, CeO₂ and CeF₃, the gap in r²SCAN+U was about 1 to 3 eV too narrow (against the measured gaps in Chen and Kaltsoyannis, J. Phys. Chem. C 126, 11426, 2022; Lukens et al., Chemical Science, 2023; and Itoh et al., Journal of Luminescence, 2009).", "With spin–orbit coupling a gap in r²SCAN+U is usually too narrow, unless the bands are inverted, so it needn't be nearer the real one than the gap without.", "With a U, an order of the f orbitals can distort a crystal far more than it really does."], "caution": "Some of these results are doubtful; see the notes after them.", "structure": {"cell": {"a": 12.483, "b": 12.387, "c": 8.739, "beta": 90}, "sites": [["Ba", "4i", 0.2456, 0, 0.2492], ["Ba", "4i", 0.2544, 0, 0.7448], ["Ba", "8j", 0.0051, 0.2499, 0.2517], ["Ca", "2a", 0, 0, 0], ["Ca", "2d", 0, 0.5, 0.5], ["U", "2b", 0, 0.5, 0], ["U", "2c", 0, 0, 0.5], ["U", "4e", 0.25, 0.25, 0], ["U", "4f", 0.25, 0.25, 0.5], ["O", "4i", 0.0393, 0, 0.7339], ["O", "4i", 0.4624, 0, 0.2287], ["O", "8j", 0.1222, 0.122, 0.4527], ["O", "8j", 0.1241, 0.3756, 0.0453], ["O", "8j", 0.1316, 0.3701, 0.4565], ["O", "8j", 0.1341, 0.1321, 0.043], ["O", "8j", 0.2082, 0.2508, 0.7605]], "relaxed_in": "r²SCAN+U (U = 1 eV on uranium)", "starting_structure": "a calculated one from the Alexandria database"}, "values": {"magnetic_order": "ferromagnetic", "kind_of_order_is_decided_in_this_method": false, "net_moment_μB_per_formula_unit": 4.0, "magnetisation_T": 0.14, "site_moments_μB": {"U4": 1.56, "U3": 0.9, "U1": 0.86, "U2": 0.91, "O4": -0.03, "O3": -0.03, "O7": -0.03, "O6": -0.04, "O5": -0.05, "O1": -0.04, "O2": -0.04}, "with_spin_orbit": {"sizes_of_spin_moments_μB": {"U": {"from": 0.8, "to": 1.44}}, "net_spin_moment_μB_per_formula_unit": 3.76}, "without_it_on_the_same_k_points": {"sizes_of_spin_moments_μB": {"U": {"from": 0.86, "to": 1.56}}, "net_spin_moment_μB_per_formula_unit": 4.0}}, "ground_state": {"method": "r²SCAN+U", "program": "dft", "energy_above_hull_meV_per_atom": 0}, "notes_on_the_results": {"notes": ["Opposed spins lay about as low or lower in the rougher runs, and that order may not have been relaxed in the structure by which parallel spins then gained, so the kind of order isn't decided.", "By their coarse meshes of k-points, the list's energies can be several meV off.", "The runs in the list of orders had another structure, spin state or filling of the orbitals than the ground state, so their energies don't measure the coupling of its spins.", "The crystal's relaxation began in space group Im-3m with 20 atoms in the primitive cell, and didn't keep that symmetry.", "The pairs that O bridges at over 140° are U–O–U at 4.37 Å (153°) and 4.40 Å (159 to 160°).", "This is the lowest state found from 20 collinear starts. The list's distances and energies, per U, are from rougher runs with fewer k-points, on one structure from earlier in the search, far from the final one. With the two compared states relaxed and with the full k-points, the best other state (spins opposed in none of the pairs at 4.37 Å, all at 4.40 Å and 4/5 at 6.20 Å) lies 1.2 meV per U higher. The list leaves out further states, from +31 up.", "Parallel spins gain 131 meV per U by a distortion that changes the crystal's symmetry, to which an opposed order led, and the comparison allows for that. Much of that gain may come from another filling of the f orbitals, and not from the atoms' moves.", "The electrons with a U may settle in several states, and this is the lowest that a search found in this cell. The orbitals with a U have less symmetry than the starting structure, and the atoms were free to follow."]}}